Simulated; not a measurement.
{"formula": "ScTi2Zn2", "space_group": "C2/m", "property": "magnetic ground state among collinear orders", "method": {"name": "r²SCAN", "program": "dft", "known_error": "On metals with no moment on V to Ni or in an f shell in our tests, it told rightly whether a magnet has a net moment or is an antiferromagnet in 4 of 7, gave moments to 7 of 18 that have no magnetic order, and made weak magnets' moments several times too large. Its competing phases and elements may have used any of our builds. Put on one zero, their energies agreed within 0.13 meV per atom in nine of ten, but about one magnetic run in fifty ended in another state."}, "notes": ["The moments are spins alone, and a site's is that within a sphere whose radius is about 0.4 of its atom's shortest bond.", "A label such as Ti2 counts that element's sites, in the structure's order.", "r²SCAN can give a metal moments that are too large, or that the real one lacks, and can choose the wrong order."], "caution": "Some of these results are doubtful; see the notes after them.", "structure": {"cell": {"a": 24.01, "b": 3.075, "c": 4.582, "beta": 91.42}, "sites": [["Sc", "4i", 0.1534, 0, 0.2374], ["Ti", "4i", 0.0416, 0, 0.7201], ["Ti", "4i", 0.2337, 0, 0.7478], ["Zn", "4i", 0.3662, 0, 0.2642], ["Zn", "4i", 0.4469, 0, 0.7791]], "relaxed_in": "r²SCAN", "starting_structure": "a calculated one from the Alexandria database"}, "values": {"magnetic_order": "antiferromagnetic", "kind_of_order_is_decided_in_this_method": true, "net_moment_μB_per_formula_unit": 0.0, "site_moments_μB": {"Ti2": [0.05, -0.05], "Ti1": [0.74, -0.74]}, "list_of_orders": [{"order": "the ground state's order (spins opposed in half of the Ti1–Ti1 pairs at 2.95 Å, none at 3.04 Å and half at 10.68 Å)", "energy_meV_per_magnetic_atom": -0.3}, {"order": "parallel spins", "energy_meV_per_magnetic_atom": 0}, {"order": "spins opposed in none of the Ti1–Ti1 pairs at 2.95 Å, none at 3.04 Å and all at 10.68 Å", "energy_meV_per_magnetic_atom": 1.0}, {"order": "spins opposed in none of the Ti1–Ti1 pairs at 2.95 Å, half at 3.04 Å and 1/4 at 10.68 Å", "energy_meV_per_magnetic_atom": 17.0}, {"order": "spins opposed in all of the Ti1–Ti1 pairs at 2.95 Å, none at 3.04 Å and none at 10.68 Å (0.6 μB on Ti)", "energy_meV_per_magnetic_atom": 29}]}, "ground_state": {"method": "r²SCAN", "program": "dft", "energy_above_hull_meV_per_atom": 58}, "notes_on_the_results": {"notes": ["By their coarse meshes of k-points, the list's energies can be several meV off.", "The crystal's relaxation began in space group Cmcm with 10 atoms in the primitive cell, and didn't keep that symmetry.", "Spins are parallel out to 3.07 Å, and opposed in all of the Ti1–Ti1 pairs at 3.29 Å and in none at 4.16 Å. The spins form (001) layers 2.0 to 2.6 Å apart, two up and two down.", "This is the lowest state found from ten collinear starts. The list's distances and energies, per magnetic atom, are from rougher runs with fewer k-points, on the structure relaxed from parallel spins. With the two compared states relaxed and with the full k-points, this state lies 15.5 meV per magnetic atom below parallel spins. The list leaves out further states, from +25 up. The atoms that count as magnetic here are half of the Ti.", "By our own fit to the orders' energies, the couplings compete. So a non-collinear order, which this search leaves out, may be lower.", "This order ends lower than in the list, after a relaxation that strains the crystal by up to 2.1% and shifts atoms by up to 0.17 Å."]}}